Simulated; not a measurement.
{"formula": "YPdSb2", "space_group": "P4/nmm", "property": "plasma frequency and Fermi velocity", "method": {"name": "r²SCAN", "program": "The DFT code and BoltzTraP2 26.3.1", "known_error": "In our tests on 28 metals, its plasma frequencies missed the measured ones by 13% in the median and were mostly too high, most of all in the magnets Fe and FeSn, at 1.7 and 2.6 times the measured."}, "notes": ["BoltzTraP2 interpolated the bands from 720 irreducible k-points. The sums over the Fermi surface are at 300 K, without spin–orbit coupling. The plasma frequency is Drude's, unscreened. All electrons are taken to have one mean free path λ, which isn't calculated. Correlations that make electrons heavier are left out."], "structure": {"origin_choice": 2, "cell": {"a": 4.426, "c": 9.611}, "sites": [["Y", "2c", 0.25, 0.25, 0.2486], ["Pd", "2a", 0.75, 0.25, 0], ["Sb", "2b", 0.75, 0.25, 0.5], ["Sb", "2c", 0.25, 0.25, 0.8407]], "relaxed_in": "r²SCAN", "starting_structure": "a calculated one from the Alexandria database"}, "values": {"plasma_frequency_eV": 4.51, "rms_fermi_velocity_1e5_m_per_s": 5.85, "resistivity_times_mean_free_path_1e-16_ohm_m2": 15.4, "lowest_plasma_frequency_eV": 2.89, "highest_plasma_frequency_eV": 5.13, "resistivity_times_mean_free_path_along_best_axis_1e-16_ohm_m2": 12.1, "resistivity_times_mean_free_path_along_worst_axis_1e-16_ohm_m2": 34.5}, "ground_state": {"method": "r²SCAN", "program": "dft", "energy_above_hull_meV_per_atom": 73, "magnetic_order": "none"}, "notes_on_the_results": {"notes": ["The plasma frequency is 5.13 eV in the ab plane and 2.89 along c, with a root mean square of 4.51. On their own k-mesh, these sums have 0.54 states per eV and atom at the Fermi level.", "The resistivity times λ is 12.1 × 10⁻¹⁶ Ω m² in the ab plane and 34.5 along c, with a harmonic mean of 15.4."]}, "run_times": {"this_property": ["r²SCAN single point with band energies, 2 runs (8 atoms, 256 k-points): 16 s (bands at 50 k-points) and 20 s (bands at 126 k-points) on 4 vCPUs (AMD EPYC).", "r²SCAN single point with band energies, 5 runs (8 atoms, 256 k-points): from 11 s (bands at 288 k-points) to 16 s (bands at 720 k-points) on 16 vCPUs (AMD EPYC), summing to 62 s.", "BoltzTraP2, band interpolation and Boltzmann transport, 4 runs (8 atoms): from 6 s (5 bands, 50 irreducible k-points) to 13 s (6 bands, 720 irreducible k-points) on 4 vCPUs (AMD EPYC), summing to 32 s.", "Together these used 21 vCPU-minutes."]}}